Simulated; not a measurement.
{"formula": "LaPd2Bi2", "space_group": "P2_1/m", "property": "optical response and colour of a metal", "method": {"name": "r²SCAN+rVV10", "program": "dft", "known_error": "In our tests on 21 metals, its reflectance near 633 nm missed the measured one by 4 percentage points in the median, but by 19 to 28 in copper, TiN and AuAl₂, and in an earlier test by 38 in VN."}, "notes": ["The spectrum is that of independent particles, without local fields or spin–orbit coupling. The free electrons' damping isn't calculated, but taken as 0.1 eV. The transitions between bands are smeared by 0.1 eV, and their lifetimes, which would smooth peaks and dips, are left out.", "A reflectance is a flat surface's at normal incidence, and the colour is that of its mirror reflection in daylight. They and ε are means over polarisations. The film is free-standing and has that mean ε, and the sunlight is AM1.5G. The sphere is far smaller than the wavelength, and a value for a range is a mean over photon energy.", "r²SCAN+rVV10 misplaces the f levels of La, so the transitions from or to them are unreliable.", "The lowest plasmon is taken as the first energy at which ε₁ rises through zero with an ε₂ under 2, or under 5 if that zero is sharp. The strongest peak of energy loss can lie far higher. Over 8 eV ε₁ often grazes zero, so the plasmon can be many eV wide, and another zero could have counted. Its energy hasn't been tested against measurement."], "structure": {"cell": {"a": 4.814, "b": 4.794, "c": 10.616, "beta": 90.64}, "sites": [["La", "2e", 0.2292, 0.25, 0.2345], ["Pd", "2e", 0.2462, 0.25, 0.6278], ["Pd", "2e", 0.8167, 0.25, 0.007], ["Bi", "2e", 0.3063, 0.25, 0.8765], ["Bi", "2e", 0.7466, 0.25, 0.4995]], "relaxed_in": "r²SCAN+rVV10", "starting_structure": "a calculated one from the Alexandria database"}, "values": {"unscreened_plasma_energy_of_free_electrons_eV": 3.71, "least_unscreened_plasma_energy_over_polarisations_eV": 2.96, "polarisation_of_plasmon_and_onset": "in the direction in which the crystal conducts best", "lowest_plasmon_eV": 11.16, "interband_onset_eV": null, "reflectance_percent": {"450 nm": 47, "550 nm": 50, "633 nm": 49, "650 nm": 49}, "permittivity_at_633_nm": {"ε1": 1.6, "ε2": 16}, "interband_ε2": {"0.5 eV": 77, "0.75 eV": 44, "1 eV": 25, "1.25 eV": 17, "1.5 eV": 15, "2 eV": 16, "3 eV": 11, "5 eV": 7.9}, "colour_CIELAB": {"L*": 76, "a*": -2, "b*": 3, "C*": 4}, "sunlight_absorbed_by_an_opaque_piece_percent": 44, "daylight_through_a_10_nm_film_percent": 28, "width_of_hyperbolic_range_eV": 0.0, "absorption_of_a_small_sphere_in_water_um2_per_um3": {"400 to 700 nm": 18, "700 to 1350 nm": 7.5}, "mean_interband_ε2_from_800_to_2500_nm": 32}, "ground_state": {"method": "r²SCAN+rVV10", "program": "dft", "energy_above_hull_meV_per_atom": 56, "magnetic_order": "none"}, "notes_on_the_results": {"notes": ["The free electrons' plasma energy is 3.71 eV (4.2 along b, 3.9 along a and 3.0 along c). The plasmon is given for light polarised in the direction in which the crystal conducts best. That polarisation's ε₁ first rises through zero at 1.91 eV, but with an ε₂ of 15 that is too damped to count as a plasmon. The lowest zero that is sharp, or has little loss, is the plasmon at 11.16 eV.", "For light polarised in the direction in which the crystal conducts best, the ε₂ of the transitions between bands is already over 1 at 0.3 eV, the lowest energy that is looked at, so no onset is given. A clear window, in which it stays under 1 just above the plasmon, is looked for only where the plasmon lies under 5 eV.", "At 633 nm, depending on the polarisation, the reflectance runs from 46 to 52%, a contrast of 5 points by the unrounded values.", "The absorption of a small sphere of it in water has no strong, clear peak between 0.5 and 5 eV, but rises to 60 μm² per μm³ by 5 eV. The sphere's plasmon needs ε₁ near −3.5 and a small ε₂.", "From 2.04 eV to 4.74 eV, ε₁ is negative for one polarisation and positive for another, and that is the widest of several such stretches. But to count as hyperbolic it has to be larger in size than ε₂ in both, and no such range is 0.05 eV wide. Within that stretch it comes nearest at 2.24 eV, where ε is −2.1 + 17i nearly perpendicular to the bc plane and 2.1 + 16i at 9° from c."]}, "run_times": {"this_property": ["r²SCAN+rVV10 single point with independent-particle optics (10 atoms, 252 k-points, 126-point k-mesh for the optics, 191 bands, k·p interpolation between the k-points): 64 s on 16 vCPUs (AMD EPYC)."]}}